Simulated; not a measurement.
{"formula": "SrAl2SiO6", "space_group": "C2/c", "property": "dielectric response", "method": {"name": "r²SCAN perturbation theory, at 0 K", "program": "dft", "known_error": "In our tests against measurements, in r²SCAN, electronic permittivities of main-group and closed-shell compounds were typically 4% too high (65 crystals), and static ones under 20 were 4% off (85, mostly measured at room temperature)."}, "notes": ["The indices and the reflectance, at normal incidence, hold well below the gap and above the vibrations, and the polarisability is by Clausius and Mossotti's relation. A single permittivity is a mean over directions, and the single index and the reflectance follow from the mean electronic permittivity. The principal indices are listed lowest first, and the birefringence is their spread.", "Tensors have x along a and y in the plane of a and b, and a Born tensor is that of the atom at its site's listed position, with a row for each direction of the field. An element's sites are numbered in the structure's order.", "The listed frequencies are harmonic, at Γ and transverse, with each degenerate set given once. Stability away from Γ wasn't calculated.", "The remaining notes are on the crystal's structure and ground state.", "The gap in r²SCAN is typically 20 to 30% too narrow, by our tests."], "caution": "Some of these results are doubtful; see the notes after them.", "values": {"static_permittivity": 7.94, "electronic_permittivity": 2.7, "ionic_permittivity": 5.24, "refractive_index": 1.64, "principal_refractive_indices": [1.627, 1.629, 1.67], "birefringence": 0.042, "reflectance_below_the_gap": 0.059, "electronic_polarisability_Å3_per_formula_unit": 11.3, "static_permittivity_tensor": [[8.78, 0, 2.38], [0, 7.64, 0], [2.38, 0, 7.4]], "electronic_permittivity_tensor": [[2.68, 0, -0.06], [0, 2.65, 0], [-0.06, 0, 2.75]], "born_charges_e": [{"site": "Sr", "mean": 2.43, "tensor": [[2.31, 0, -0.27], [0, 2.41, 0], [-0.27, 0, 2.56]]}, {"site": "Al", "mean": 2.66, "tensor": [[2.75, 0.26, -0.02], [0.13, 2.42, -0.03], [-0.09, 0.01, 2.82]]}, {"site": "Si", "mean": 3.07, "tensor": [[3.07, 0, -0.07], [0, 2.92, 0], [0.07, 0, 3.23]]}, {"site": "O1", "mean": -1.82, "tensor": [[-1.52, -0.39, -0.05], [-0.36, -1.86, -0.56], [-0.04, -0.56, -2.07]]}, {"site": "O2", "mean": -1.8, "tensor": [[-2.22, 0.38, -0.03], [0.42, -1.55, 0.07], [-0.06, 0.1, -1.63]]}, {"site": "O3", "mean": -1.79, "tensor": [[-1.7, 0.02, 0.27], [0.09, -1.67, -0.41], [0.29, -0.27, -2.01]]}], "infrared_active_frequencies_cm-1": [79, 118, 134, 193, 234, 250, 266, 283, 307, 348, 349, 362, 433, 445, 457, 472, 545, 575, 622, 638, 680, 774, 831, 985, 991, 1047, 1077], "permittivity_that_each_adds": [1.82, 0.97, 0.03, 0.05, 0.01, 0.0, 0.05, 0.2, 0.0, 0.03, 0.3, 0.3, 0.1, 0.43, 0.02, 0.1, 0.02, 0.0, 0.14, 0.03, 0.05, 0.13, 0.18, 0.02, 0.13, 0.05, 0.07], "other_optical_frequencies_cm-1": [17, 82, 107, 112, 131, 157, 201, 208, 238, 279, 298, 326, 343, 360, 385, 406, 433, 494, 502, 522, 579, 637, 687, 728, 782, 830, 959, 989, 1036, 1074], "highest_polar_longitudinal_frequency_cm-1": 1138}, "structure": {"cell": {"a": 10.751, "b": 9.126, "c": 6.198, "beta": 120.54}, "sites": [["Sr", "4e", 0, 0.1914, 0.25], ["Al", "8f", 0.2052, 0.4381, 0.1549], ["Si", "4e", 0, 0.809, 0.25], ["O", "8f", 0.0997, 0.2836, 0.0001], ["O", "8f", 0.1047, 0.0913, 0.6925], ["O", "8f", 0.1773, 0.4396, 0.4146]], "relaxed_in": "r²SCAN", "starting_structure": "a calculated one from the Alexandria database"}, "ground_state": {"method": "r²SCAN", "program": "dft", "energy_above_hull_meV_per_atom": 72, "magnetic_order": "none"}, "notes_on_the_results": {"notes": ["Of the 5.24 that the ions add to the mean permittivity, 1.82 comes from the vibration at 79 cm⁻¹ (kinetic energy 63% Sr and 24% O), 0.97 from that at 118 cm⁻¹ (65% Sr and 20% O) and 0.43 from that at 445 cm⁻¹ (62% O and 34% Al). The polar vibrations' mean frequency, weighted by what each adds and taken over inverse squares, is 118 cm⁻¹.", "The lowest optical vibration's kinetic energy is 61% Sr and 33% O, and the highest one's 70% O and 28% Si.", "The lowest frequency is too near zero to tell whether the crystal would distort, since for such a vibration a real one under 20 cm⁻¹ can't be told from an imaginary one.", "The structure's symmetry forbids piezoelectricity."]}, "run_times": {"this_property": ["r²SCAN DFPT Γ-point phonons, permittivity and Born charges with their ground state (20 atoms, 36 k-points, further k-points of its own for the field's response): 25 s on 16 vCPUs (Intel Xeon)."]}}